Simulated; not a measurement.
{"formula": "GaAlO3", "space_group": "C2/m", "property": "effective masses", "method": {"name": "r²SCAN without spin–orbit coupling or phonons, as the bare bands' conductivity masses, averaged over each edge's carriers at 300 K", "program": "The DFT code and BoltzTraP2 26.3.1", "known_error": "We have no test on bands as narrow as its holes', whose masses depend strongly on the functional, and whose real carriers often hop as small polarons, while in our tests the electrons' masses of 12 semiconductors were 8% off HSE06's."}, "notes": ["A carrier's mass is the harmonic mean over directions.", "The distance to the next band is the least at one k-point, among the states within 0.1 eV of the edge.", "Coordinates of k are in the reciprocal axes of the conventional cell.", "The remaining notes are on the crystal's structure and ground state.", "The gap in r²SCAN is typically 20 to 30% too narrow, by our tests."], "structure": {"cell": {"a": 12.003, "b": 2.954, "c": 5.724, "beta": 104.26}, "sites": [["Ga", "4i", 0.0915, 0, 0.2969], ["Al", "4i", 0.3399, 0, 0.1816], ["O", "4i", 0.1651, 0, 0.6174], ["O", "4i", 0.1751, 0, 0.0611], ["O", "4i", 0.4988, 0, 0.2409]], "relaxed_in": "r²SCAN", "starting_structure": "an ordered model of a disordered alloy, made by putting other elements into a structure from the Materials Project or the Crystallography Open Database and relaxing it with the learned potential PET-OMat"}, "values": {"electron_mass_mₑ": 0.36, "electron_masses_by_direction_mₑ": {"at 13° from c": 0.32, "at 13° from the normal to the bc plane": 0.37, "along b": 0.38}, "electron_density_of_states_mass_mₑ": 0.35, "effective_density_of_conduction_states_at_300_K_per_cm3": 5.2e+18, "conduction_bottom_at": "Γ", "distance_to_the_next_conduction_band_eV": 2.21, "hole_mass_mₑ": 3.5, "hole_masses_by_direction_mₑ": {"at 28° from a": 2.2, "at 28° from the normal to the ab plane": 4.0, "along b": 6.7}, "hole_density_of_states_mass_mₑ": 4.7, "effective_density_of_valence_states_at_300_K_per_cm3": 2.6e+20, "valence_top_at": "zone-boundary point k = (1, 0, −0.5)", "distance_to_the_next_valence_band_eV": 0.32}, "ground_state": {"method": "r²SCAN", "program": "dft", "energy_above_hull_meV_per_atom": 2, "magnetic_order": "none"}, "run_times": {"this_property": ["r²SCAN single point with band energies (10 atoms, 96 k-points, bands at 144 k-points): 11 s on 4 vCPUs (AMD EPYC).", "r²SCAN single point with band energies, 4 runs (10 atoms, 96 k-points): from 5 s (bands at 258 k-points) to 8 s (bands at 320 k-points) on 16 vCPUs (AMD EPYC), summing to 28 s.", "BoltzTraP2, band interpolation and Boltzmann transport (10 atoms, 3 bands, 659 irreducible k-points): 8 s on 4 vCPUs (Intel Xeon).", "Together these used 8.7 vCPU-minutes."]}}